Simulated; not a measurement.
{"title": "A matched pair for the selective deposition of Mo: Mo(NMe₂)₄, with AcOH as the inhibitor, on Mo(110) and on SiO₂", "precursor": "Mo(NMe₂)₄ [tetrakis(dimethylamido)molybdenum]", "inhibitor": "AcOH [acetic acid]", "co-reactant": "H₂ [hydrogen]", "series": ["Selective deposition: each precursor, after AcOH [acetic acid], on two surfaces. The first is bare Mo(110), and the second is amorphous SiO₂ with 4.1 OH per nm²", "Selective deposition: Mo(NMe₂)₄ [tetrakis(dimethylamido)molybdenum], after each inhibitor, on two surfaces. The first is bare Mo(110), and the second is amorphous SiO₂ with 4.1 OH per nm²"], "method": "Plane-wave PAW DFT, on periodic slabs. Learned potentials quenched any glass and proposed the poses and paths, and r²SCAN+rVV10 refined the lowest, so it gives the structures, bond lengths and charges. The other functionals' energies are single points on those structures, with hybrids only where the slab has a gap. A lower pose or path may exist, and only a few sorts of first reaction were searched. On a layer those were up to three sorts at what is left of the surface, and one attack on the inhibitor.", "known_errors": "Such calculations failed our test of whether they predict a measured selectivity. A kinetic rule, which we fixed beforehand, turned their energies into a call of growth on one surface, on the other, or with no selectivity. It was right for 22 of 50 published cases (44%), where always saying “no selectivity” is right for 25. Of the 25 selective cases it got 6 and had 3 backwards, and it called 9 of the other 25 selective. Where all the functionals agreed it was right for 19 of 38. On 24 further cases it got 11, as does that same guess. This tests the slabs, the energies and that rule together, and says nothing of any one energy's accuracy. The simpler comparisons of rates that are given here weren't tested themselves, and neither they nor the methods' agreement should be read as a forecast of whether or where a film grows. Each surface is one small, ideal patch, which is taken to stay as it is. A rate is that of the most reactive site that was found, however scarce, so a face with few such sites can seem as reactive as one with many. Steps, grain boundaries, dirt, later reactions, the precursor's decomposition in the gas and the growth of nuclei are left out, so a ratio of first steps' rates isn't a film's selectivity. This method's transition states missed our check against measurements: r²SCAN+rVV10 put 18 of 19, mostly of small molecules on silicon and metals, lower against the gas than experiments do, and was off by 0.38 eV on average (76% of their mean size, or 3.7 decades in a rate at 250 °C), and rev-vdW-DF2 by 0.30 eV (59%). A second check judged r²SCAN+rVV10's mean errors by pass marks that we fixed beforehand. Its measurements are mostly of small molecules, and its desorptions mostly of weakly bound ones, near 200 K. The 55 free-energy barriers to desorption from metals were 22% off, mostly too high, which passes, but is no better than guessing one value for all (rev-vdW-DF2 was 30% off, mostly too low, and misses). Without Au and Ag r²SCAN+rVV10's error is 32%, which would miss. The 31 on bare oxides and graphite were 18% off, which passes (rev-vdW-DF2 was 29% off, and misses). The 20 prefactors of desorption were 1.5 decades off, mostly too high, which only just passes, but is no better than guessing one value for all. The 16 free-energy barriers to a first reaction on metals were 26% off, mostly too low, which misses (rev-vdW-DF2 was 26% off, mostly too low, and misses). The 14 free-energy barriers to a layer's decomposition on metals were 51% off, mostly too high, which misses, and is no better than guessing one value for all (rev-vdW-DF2 was 50% off, and misses). The worst was four times too high, in a perfect layer that left its fragments no free site, and 3 more layers gave no value. The 10 chances that a precursor reacts at a collision were 4.2 decades off, too high in 8, which misses, and is no better than guessing one value for all (rev-vdW-DF2 was 4.0 decades off, too high in 8, and misses). About half of those references are our estimates from the dose that saturates a face, whereas the calculation is for its best site. The 12 chances that H₂ or CH₄ reacts at a collision with a metal were 1.6 decades off, too high in 12, which passes (rev-vdW-DF2 was 1.0 decades off, too high in 10, and passes). The 43 full layers' densities were 27% off, which misses. On metals the outcome was right for 42 of 43 molecules that react on heating, and 18 of 27 that leave whole, which misses. Another 5 of its slowest cases hadn't ended. No rate was checked for a precursor of Mo, Ru or Hf, on a native oxide, or for any precursor on a layer. The SiO₂ slab isn't in its lowest form. The values here count from the slab as it was prepared, unless they say otherwise.", "definitions": "Energies are electronic ones, in eV, with no zero-point term. A binding energy, a top and a reaction energy count from the surface and the molecule apart, and are negative where they lie lower. A reaction's top is its highest saddle, or what stands in for one, and its products may lie higher still. Its barrier is that top above the whole molecule's bound state, as it's given. No barrier was searched between that state and the gas or a path's start, so the desorption barrier is taken as the binding's size. A reaction's values are those of the site where its path was followed, and its product may lie lower at another. A table of the fastest reaction's rates takes each method's own fastest at each temperature. But on a layer each reaction's way in from the gas was followed too, and gives the top where it's the harder step. A layer's loss counts from the intact layer, with any co-reactant apart. It's that of one of the better-held molecules, so a weaker one may go sooner, and the last ones later. A method that has no value for it is given r²SCAN+rVV10's in the fates. Those and the uptakes are a freshly dosed layer's, before any co-reactant. A star marks what is bound to the surface, and ·H a molecule or ligand that has taken up a hydrogen.", "rates": {"about": "Rates are by transition-state theory, from each named method's energies on r²SCAN+rVV10's structures, with a value for each temperature. The spread is the range of the methods' logarithms. rev-vdW-DF2 and optB88-vdW are close kin, so their agreement shows little. Gases are ideal, with their translation, rigid rotation, symmetry number and spin. Calculated vibrations are r²SCAN+rVV10's harmonic ones, of the whole molecule and of the surface's light atoms that it engages. A small imaginary one counts as real, and any under 50 cm⁻¹ is raised to that. Estimated vibrations come from a rule of ours, which turns a gas's rigid motions into soft vibrations and is fitted to calculated ones, so their prefactors are only typical ones. On 919 calculated states, most of them outside that fit, it misses the free energy's thermal part by 12% on average (about 13-fold in a rate at 280 °C), and by far more with bulky ligands, so it's shifted to match a like calculated state where there is one. For a bulky precursor that is bonded or reacting on an insulator's layer, that shift instead comes from fits of ours to how tightly its structure is held, made on about 4,000 calculated states. With each face left out in turn, they miss those states' thermal part by 5% on average (about threefold in a rate at 250 °C). They're less sure in the most crowded states, and at a top that is no saddle. On a conductor's layer the same fits are used, and are less sure, since they were made on insulators. They're corrected there by half of their mean miss on the clean face, for that precursor or else for others. Every site is taken to cover 0.2 nm², to match the calculated one, to ignore its neighbours and to trap each molecule that strikes it while it's empty. Desorption follows from that by detailed balance. “At once” marks a constant over kT/h, about 10¹³ s⁻¹, where this theory fails and no spread is given. A reaction's rate is how fast an unreacted site is converted for good, if that were its only reaction. A product can fall back until its by-product leaves, or until a further step uses it up, which is assumed to take a second. Only the time that a site spends unreacted is counted, so a rate can exceed that step's. A reaction with no barrier, whose product lies below the bound molecule, is taken straight from the gas, with no wait as that molecule, so its rate is an upper limit. A layer's group that leaves as a molecule counts as lost only once it's in the gas. An H atom that splits off an arriving molecule on a metal is assumed not to return. The rate includes the wait for a molecule, so it can't exceed the collisions, and methods that all reach that limit may still differ on the barrier. Tunnelling, other conformers and a weakly bound molecule's free gliding are left out, so the spread isn't the whole error. These are single steps on an ideal face, and not rates of growth.", "celsius": [150, 250, 350], "pressures_Pa": {"precursor": 10, "inhibitor": 100, "co-reactant": 100}}, "surfaces": {"Mo(110)": {"is": "bare Mo(110)", "work_function_eV": {"r²SCAN+rVV10": 4.74}}, "SiO₂": {"is": "amorphous SiO₂ with 4.1 OH per nm²", "note": "This is one patch of 1.5 nm² of one glass, whose sites differ from each other and from other patches'. It has strained small rings, and hollows about 5 Å deep.", "slab's_band_edges_from_the_vacuum_eV": {"r²SCAN+rVV10": {"highest_filled": -8.15, "lowest_empty": -1.93}, "HSE06-D3(BJ)": {"highest_filled": -9.09, "lowest_empty": -1.75}}}}, "precursor_on_the_clean_surfaces": {"Mo(110)": {"cell": "1.12 nm², 64 atoms before the gas, 3×3 k-points and 510 eV", "doubts": ["Some of these results are doubtful; see the notes after them."], "whole_molecule": {"held_by": "4 bonds between its Mo and the face's Mo and 3 bonds between its N and the face's Mo", "shortest_distances_Å": {"its Mo to the face's Mo": 2.58, "its N to the face's Mo": 2.17}, "its_most_stretched_bond": "Mo–N, by 21%", "bader_charge_of_the_bound_molecule_e": -1.09, "binding_energy_eV": {"r²SCAN+rVV10": -4.32, "rev-vdW-DF2": -3.89, "optB88-vdW": -3.87, "spread": "0.45 eV (10%)"}, "vibrations": "calculated", "desorption": {"log10_prefactor_per_second_at_250_C": 22.2, "log10_rate_constant_per_second": {"r²SCAN+rVV10": [-28.9, -19.1, -12.5], "rev-vdW-DF2": [-23.8, -15.0, -9.1], "optB88-vdW": [-23.6, -14.8, -8.9], "spread": [5.3, 4.3, 3.6]}}}, "fastest_reaction_by_r²SCAN+rVV10_at_250_C": {"equation": "Mo(NMe₂)₄ → C₈H₂₃MoN₄* + H*, by C–H scission", "doubts": ["Some of these results are doubtful; see the notes after them."], "sort": "scission of one of its C–H bonds", "lengths_at_its_top_Å": {"C–H, parting": 1.52}, "bader_charge_of_the_gas's_atoms_at_its_end_e": -1.89, "reaction_energy_eV": {"r²SCAN+rVV10": -5.67, "rev-vdW-DF2": -5.12, "optB88-vdW": -4.99, "spread": "0.68 eV (12%)"}, "vibrations": "calculated and estimated", "log10_prefactor_per_second_at_250_C": 13.0, "notes_on_the_results": {"doubts": ["Its reaction energy is that of a lower form of the product, to which no way was calculated."]}}, "other_reactions": [{"equation": "Mo(NMe₂)₄ → Mo(NMe₂)₃* + NMe₂*", "doubts": ["Some of these results are doubtful; see the notes after them."], "r²SCAN+rVV10": {"reaction_energy_eV": -5.16}, "notes_on_the_results": {"doubts": ["One of its bonds parts where no saddle was located, so its saddle is that of another stage."]}}], "notes_on_the_results": {"doubts": ["The bound molecule has a bond far longer than in the gas (Mo–N, by 21%), so it's only loosely called whole."]}}, "SiO₂": {"cell": "1.45 nm², 101 atoms before the gas, 1×1 k-points and 540 eV", "whole_molecule": {"held_by": "2 hydrogen bonds between its N and the face's H", "shortest_distances_Å": {"its N to the face's H": 1.6}, "binding_energy_eV": {"r²SCAN+rVV10": -1.38, "rev-vdW-DF2": -1.27, "optB88-vdW": -1.58, "HSE06-D3(BJ)": -1.42, "ωB97M-V": -1.3, "spread": "0.31 eV (22%)"}, "vibrations": "calculated", "desorption": {"log10_prefactor_per_second_at_250_C": 19.6, "log10_rate_constant_per_second": {"r²SCAN+rVV10": [7.1, 9.1], "rev-vdW-DF2": [5.4, 8.1, 10.0], "optB88-vdW": [1.8, 5.2, 7.5], "HSE06-D3(BJ)": [3.7, 6.7, 8.8], "ωB97M-V": [5.1, 7.9, 9.8]}}}, "fastest_reaction_by_r²SCAN+rVV10_at_250_C": {"equation": "O–H* + Mo(NMe₂)₄ → O–Mo(NMe₂)₃* + HNMe₂", "doubts": ["Some of these results are doubtful; see the notes after them."], "sort": "exchange of its NMe₂ with the face's O–H", "reaction_energy_with_the_by_product_in_the_gas_eV": {"r²SCAN+rVV10": -1.19, "rev-vdW-DF2": -1.06, "optB88-vdW": -1.35, "HSE06-D3(BJ)": -1.28, "ωB97M-V": -1.29, "spread": "0.29 eV (24%)"}, "desorption_barrier_of_the_by_product_eV": {"r²SCAN+rVV10": 0.58, "rev-vdW-DF2": 0.45, "optB88-vdW": 0.6, "HSE06-D3(BJ)": 0.39, "ωB97M-V": 0.6, "spread": "0.21 eV (36%)"}, "vibrations": "calculated", "notes_on_the_results": {"doubts": ["No barrier was found on the path to its product, so its rate is an upper limit."]}}}}, "inhibitor_on_the_clean_surfaces": {"Mo(110)": {"cell": "1.12 nm², 64 atoms before the gas, 3×3 k-points and 540 eV", "doubts": ["Some of these results are doubtful; see the notes after them."], "whole_molecule": {"held_by": "1 bond between its C and the face's Mo and 4 bonds between its O and the face's Mo", "shortest_distances_Å": {"its C to the face's Mo": 2.16, "its O to the face's Mo": 2.13}, "its_most_stretched_bond": "C–O, by 20%", "bader_charge_of_the_bound_molecule_e": -1.01, "binding_energy_eV": {"r²SCAN+rVV10": -1.94, "rev-vdW-DF2": -1.69, "optB88-vdW": -1.72, "spread": "0.25 eV (13%)"}, "vibrations": "calculated", "desorption": {"log10_prefactor_per_second_at_250_C": 18.7, "log10_rate_constant_per_second": {"r²SCAN+rVV10": [-4.0, 0.3, 3.3], "rev-vdW-DF2": [-1.0, 2.8, 5.3], "optB88-vdW": [-1.4, 2.5, 5.1], "spread": [3.0, 2.5, 2.0]}}}, "fastest_reaction_by_r²SCAN+rVV10_at_250_C": {"equation": "AcOH → C₂H₃O* + O* + H*, in which further bonds part too", "sort": "scission of its O–H bond", "lengths_at_its_top_Å": {"O–H, parting": 1.26}, "bader_charge_of_the_gas's_atoms_at_its_end_e": -2.68, "reaction_energy_eV": {"r²SCAN+rVV10": -4.46, "rev-vdW-DF2": -4.04, "optB88-vdW": -4.04, "spread": "0.42 eV (9%)"}, "vibrations": "calculated", "log10_prefactor_per_second_at_250_C": 13.1, "notes_on_the_results": {"doubts": ["Bonds other than its own changed too, and the energies include that."]}}, "other_reactions": [{"equation": "AcOH → C₂H₃O₂* + H*, by C–H scission", "doubts": ["Some of these results are doubtful; see the notes after them."], "r²SCAN+rVV10": {"reaction_energy_eV": -2.2}, "notes_on_the_results": {"doubts": ["Its reaction energy is that of a lower form of the product, to which no way was calculated."]}}], "notes_on_the_results": {"doubts": ["The bound molecule has a bond far longer than in the gas (C–O, by 20%), so it's only loosely called whole."]}}, "SiO₂": {"cell": "1.45 nm², 101 atoms before the gas, 1×1 k-points and 540 eV", "whole_molecule": {"held_by": "2 hydrogen bonds between its O and the face's H and 1 hydrogen bond between its H and the face's O", "shortest_distances_Å": {"its O to the face's H": 1.74, "its H to the face's O": 1.82}, "bader_charge_of_the_bound_molecule_e": 0.03, "binding_energy_eV": {"r²SCAN+rVV10": -1.1, "rev-vdW-DF2": -1.05, "optB88-vdW": -1.18, "HSE06-D3(BJ)": -1.12, "ωB97M-V": -1.06, "spread": "0.13 eV (12%)"}, "vibrations": "calculated", "desorption": {"log10_prefactor_per_second_at_250_C": 17.8, "log10_rate_constant_per_second": {"r²SCAN+rVV10": [5.9, 8.2, 9.7], "rev-vdW-DF2": [6.5, 8.7, 10.1], "optB88-vdW": [4.9, 7.4, 9.0], "HSE06-D3(BJ)": [5.7, 8.0, 9.6], "ωB97M-V": [8.6, 10.0]}}}, "fastest_reaction_by_r²SCAN+rVV10_at_250_C": {"equation": "OH* + AcOH → OAc* + H₂O", "sort": "condensation of its O–H with the face's O–H group", "lengths_at_its_top_Å": {"O–H, parting": 1.17, "Si–O, parting": 1.78, "H–O, forming": 1.22, "Si–O, forming": 1.84}, "reaction_energy_with_the_by_product_in_the_gas_eV": {"r²SCAN+rVV10": 0.02, "rev-vdW-DF2": 0.08, "optB88-vdW": -0.01, "HSE06-D3(BJ)": 0.03, "ωB97M-V": -0.02, "spread": "0.10 eV"}, "the_same_with_the_product_settled_to_a_lower_form_which_the_rates_do_not_use_eV": {"r²SCAN+rVV10": -0.14, "rev-vdW-DF2": -0.14, "optB88-vdW": -0.2, "HSE06-D3(BJ)": -0.17, "ωB97M-V": -0.16, "spread": "0.06 eV (43%)"}, "desorption_barrier_of_the_by_product_eV": {"r²SCAN+rVV10": 0.55, "rev-vdW-DF2": 0.53, "optB88-vdW": 0.59, "HSE06-D3(BJ)": 0.54, "ωB97M-V": 0.48, "spread": "0.11 eV (20%)"}, "vibrations": "calculated", "log10_prefactor_per_second_at_250_C": 12.2}, "other_reactions": [{"equation": "AcOH → OAc* + H*, by O–H scission, opening one of the face's Si–O bonds", "doubts": ["Its top is the highest structure on the lowest way through all that DFT's search calculated, and may be no true saddle.", "Some of these results are doubtful; see the notes after them."], "r²SCAN+rVV10": {"reaction_energy_eV": -0.92}, "notes_on_the_results": {"doubts": ["At 250 °C its product mostly falls back.", "Its top has no imaginary vibration among the atoms that were moved, so it's very flat, or needs more of the face to move."]}}]}}, "inhibitor_layers": {"Mo(110)": {"form": "a layer of C₂H₃O and O from AcOH, held by C–Mo and O–Mo bonds (AcOH → C₂H₃O* + O* + ½ H₂)", "doubts": ["Some of these results are doubtful; see the notes after them."], "molecules_in_the_cell": 6, "molecules_per_nm2": 3.9, "height_Å": 3.7, "bonds_to_the_face_of_its_largest_fragment": {"C–Mo": {"for_each_molecule": 2.8, "mean_Å": 2.27}, "O–Mo": {"for_each_molecule": 2.7, "mean_Å": 2.21}}, "share_of_the_face_hidden_from_above": 0.85, "widest_opening_from_above_Å": 1.7, "widest_opening_with_one_missing_Å": 2.7, "energy_of_adding_the_first_eV": {"r²SCAN+rVV10": -3.98, "rev-vdW-DF2": -3.7, "optB88-vdW": -3.73, "spread": "0.28 eV (7%)"}, "loss_by_heat": {"equation": "C₂H₃O* → CH₃* + CO*", "doubts": ["An acid's layer on a metal may also decompose by C–O or C–H scission, which wasn't searched, and so may go far sooner than this.", "Some of these results are doubtful; see the notes after them."], "vibrations": "calculated and estimated", "notes_on_the_results": {"doubts": ["By r²SCAN+rVV10 at 250 °C its product mostly falls back, so its rate of crossing is an upper limit on its decomposing by this path.", "In C₂H₃O* → CH₃* + CO* nothing was followed to the gas. Its products lie where the path ended, which may be far above their lowest places. So the molecule may decompose nearly as fast as it crosses that top."]}}, "loss_by_H₂": {"equation": "C₂H₃O* + H₂ → C₂H₄O + H*", "doubts": ["Some of these results are doubtful; see the notes after them."], "note": "In r²SCAN+rVV10 its top is crossed far faster than this, and the rate is set by the escape of what leaves.", "vibrations": "calculated", "notes_on_the_results": {"doubts": ["The layer is crowded, in that its weakest molecule gains 1.1 eV less than a lone one in r²SCAN+rVV10. Any one molecule's loss can relieve that, so a fast loss may only thin the layer."]}}, "notes_on_the_results": {"doubts": ["A lone molecule's first product reacted further as DFT relaxed it, and the layer is of what it became. In a crowded layer that might not happen."]}}, "SiO₂": {"form": "a layer of C₂H₃O₂ from AcOH, held by O–Si bonds, in place of some of the face's OH (AcOH + OH* → C₂H₃O₂* + H₂O)", "molecules_in_the_cell": 5, "molecules_per_nm2": 3.4, "height_Å": 2.2, "bonds_to_the_face": {"O–Si": {"for_each_molecule": 1.0, "mean_Å": 1.65}}, "hydrogen_bonds": {"the face's O–H to its O": {"for_each_molecule": 0.2, "mean_Å": 1.73}}, "share_of_the_face_hidden_from_above": 0.6, "widest_opening_from_above_Å": 4.5, "widest_opening_with_one_missing_Å": 7.0, "face's_protons_left_in_the_cell": {"O–H": 1}, "energy_of_adding_the_first_eV": {"r²SCAN+rVV10": -0.14, "rev-vdW-DF2": -0.14, "optB88-vdW": -0.2, "HSE06-D3(BJ)": -0.17, "ωB97M-V": -0.16, "spread": "0.06 eV (43%)"}, "loss_by_heat": {"equation": "C₂H₃O₂* + H* → AcOH", "doubts": ["Some of these results are doubtful; see the notes after them."], "reaction_energy_with_the_by_product_in_the_gas_eV": {"r²SCAN+rVV10": 1.58, "rev-vdW-DF2": 1.35, "optB88-vdW": 1.54, "HSE06-D3(BJ)": 1.57, "ωB97M-V": 1.6, "spread": "0.25 eV (16%)"}, "vibrations": "calculated", "notes_on_the_results": {"doubts": ["The step C₂H₃O₂* + H* → AcOH uses up a cell's 1 remaining acidic H, so by itself it can take at most 1 of its 5 molecules, and only thins the layer.", "The layer is crowded, in that its weakest molecule gains 0.3 eV less than a lone one in r²SCAN+rVV10. Any one molecule's loss can relieve that, so a fast loss may only thin the layer."]}}, "loss_by_H₂": {"equation": "C₂H₃O₂* + H₂ → AcOH + H*", "doubts": ["Some of these results are doubtful; see the notes after them."], "vibrations": "calculated", "notes_on_the_results": {"doubts": ["The layer is crowded, in that its weakest molecule gains 0.3 eV less than a lone one in r²SCAN+rVV10. Any one molecule's loss can relieve that, so a fast loss may only thin the layer."]}}}}, "precursor_on_a_full_layer": {"Mo(110)": {"note": "These take the layer as given, though r²SCAN+rVV10 doesn't show it to stay at 250 or 350 °C.", "cell": "1.54 nm², with 130 atoms in the slab and its layer, 2×2 k-points and a cutoff of 540 eV", "doubts": ["Some of these results are doubtful; see the notes after them."], "whole_molecule": {"held_by": "the charge that it has traded with the surface, with no bond or hydrogen bond, going by distances", "shortest_distances_Å": {"its H to an inhibitor's O": 2.21}, "height_of_its_Mo_above_the_undisturbed_layer's_highest_heavy_atom_Å": 2.8, "bader_charge_of_the_bound_molecule_e": 0.47, "binding_energy_eV": {"r²SCAN+rVV10": -1.21, "rev-vdW-DF2": -1.07, "optB88-vdW": -1.38, "spread": "0.31 eV (26%)"}, "vibrations": "estimated", "desorption": {"log10_prefactor_per_second_at_250_C": 18.6, "log10_rate_constant_per_second": {"r²SCAN+rVV10": [5.6, 8.1, 9.8], "rev-vdW-DF2": [7.2, 9.4, 10.9], "optB88-vdW": [3.5, 8.4]}}}, "fastest_reaction_by_r²SCAN+rVV10_at_250_C": {"equation": "Mo(NMe₂)₄ → C₈H₂₃MoN₄* + H*, by C–H scission", "doubts": ["Some of these results are doubtful; see the notes after them."], "sort": "scission of one of its C–H bonds", "lengths_at_its_top_Å": {"C–H, parting": 1.69}, "reaction_energy_eV": {"r²SCAN+rVV10": -0.53, "rev-vdW-DF2": -0.41, "optB88-vdW": -0.72, "spread": "0.31 eV (58%)"}, "vibrations": "estimated", "log10_prefactor_per_second_at_250_C": 12.9, "notes_on_the_results": {"doubts": ["By r²SCAN+rVV10 at 250 °C its H could return within a second, so its rate holds only if that H is carried off.", "Its saddle wasn't followed down to the reactants and the products.", "Its product has a MoC₈H₂₃N₄ with no bond to the face or the layer. Whether that would stay wasn't calculated."]}}, "notes_on_the_results": {"doubts": ["The bound precursor is partly or wholly an ion, with no bond to the face or the layer. Such ions repel, so this binding holds only for about one to a cell, and doesn't show that they would fill the sites. No hybrid checked that transfer of charge, which semilocal functionals tend to overstate."]}}, "SiO₂": {"note": "These take the layer as given, though r²SCAN+rVV10 doesn't show it to stay at 150 or 250 or 350 °C.", "cell": "1.45 nm², with 126 atoms in the slab and its layer, 1×1 k-points and a cutoff of 540 eV", "doubts": ["Some of these results are doubtful; see the notes after them."], "whole_molecule": {"held_by": "bonding of its Mo to an inhibitor's O", "shortest_distances_Å": {"its Mo to an inhibitor's O": 2.21}, "height_of_its_Mo_above_the_undisturbed_layer's_highest_heavy_atom_Å": 0.4, "bader_charge_of_the_bound_molecule_e": 0.18, "binding_energy_eV": {"r²SCAN+rVV10": -0.75, "rev-vdW-DF2": -0.61, "optB88-vdW": -1.01, "HSE06-D3(BJ)": -0.5, "spread": "0.51 eV (68%)"}, "vibrations": "estimated", "desorption": {"log10_rate_constant_per_second": {"r²SCAN+rVV10": [12.2, "at once", "at once"], "rev-vdW-DF2": ["at once", "at once", "at once"], "optB88-vdW": [9.2, 11.3, 12.7], "HSE06-D3(BJ)": ["at once", "at once", "at once"]}}}, "fastest_reaction_by_r²SCAN+rVV10_at_250_C": {"equation": "[C₂H₃O₂]* + Mo(NMe₂)₄ → NMe₂* + [C₂H₃O₂]Mo(NMe₂)₃, where the inhibitor's group is in square brackets", "doubts": ["Some of these results are doubtful; see the notes after them."], "sort": "an attack at the O that anchors the inhibitor, with a ligand going to the face's Si", "lengths_at_its_top_Å": {"Mo–N, parting": 2.51, "O–Si, parting": 2.28, "Mo–O, forming": 3.2, "N–Si, forming": 1.79}, "reaction_energy_with_the_by_product_in_the_gas_eV": {"r²SCAN+rVV10": -0.33, "rev-vdW-DF2": -0.32, "optB88-vdW": -0.33, "HSE06-D3(BJ)": -0.25, "spread": "0.08 eV (24%)"}, "vibrations": "estimated", "log10_prefactor_per_second_at_250_C": 10.7, "notes_on_the_results": {"doubts": ["Its saddle is so flat that the precursor's and the reacting atoms' vibrations show no unstable mode, so it may be only a shoulder.", "Its product is a lower form that another search met, perhaps at another place, and no path to that form was searched."]}}, "notes_on_the_results": {"doubts": ["D3's coefficients for Mo switch near these structures, by a step of about 0.10 eV for each such atom, so HSE06-D3(BJ)'s values are less sure."]}}}, "precursor_on_a_layer_with_one_molecule_missing": {"Mo(110)": {"note": "These take the layer as given, though r²SCAN+rVV10 doesn't show it to stay at 250 or 350 °C.", "cell": "1.54 nm², with 123 atoms in the slab and its layer, 2×2 k-points and a cutoff of 540 eV", "doubts": ["Some of these results are doubtful; see the notes after them."], "not_searched": ["No further reaction was searched, since in the learned potential the precursor reacts freely with the face itself."], "whole_molecule": {"held_by": "the charge that it has traded with the surface, with no bond or hydrogen bond, going by distances", "shortest_distances_Å": {"its H to the face's Mo": 3.1}, "height_of_its_Mo_above_the_undisturbed_layer's_highest_heavy_atom_Å": 2.3, "bader_charge_of_the_bound_molecule_e": 0.52, "binding_energy_eV": {"r²SCAN+rVV10": -1.62, "rev-vdW-DF2": -1.44, "optB88-vdW": -1.76, "spread": "0.32 eV (20%)"}, "vibrations": "estimated", "desorption": {"log10_prefactor_per_second_at_250_C": 18.6, "log10_rate_constant_per_second": {"rev-vdW-DF2": [2.8, 5.8, 7.9], "optB88-vdW": [-1.1, 2.7, 5.3]}}}, "fastest_reaction_by_r²SCAN+rVV10_at_250_C": {"equation": "Mo(NMe₂)₄ → Mo(NMe₂)₃* + NMe₂*", "doubts": ["Some of these results are doubtful; see the notes after them."], "sort": "scission of its Mo–NMe₂ bond", "lengths_at_its_top_Å": {"Mo–N, parting": 2.84}, "reaction_energy_eV": {"r²SCAN+rVV10": -2.03, "rev-vdW-DF2": -1.64, "optB88-vdW": -1.95, "spread": "0.39 eV (19%)"}, "vibrations": "estimated", "log10_prefactor_per_second_at_250_C": 8.5, "notes_on_the_results": {"doubts": ["By r²SCAN+rVV10 at 250 °C its product mostly falls back, so its rate rests on the assumed further step, and would be higher if that is quicker, as when its parts move apart on the metal or one of them desorbs."]}}, "note_on_the_rates": "They take the molecule to wait as the bound ion, whose coverage isn't known. An empty site's rate, which is an upper limit, has a log10 of 1.2 at 250 °C in r²SCAN+rVV10.", "notes_on_the_results": {"doubts": ["The bound precursor is partly or wholly an ion, with no bond to the face or the layer. Such ions repel, so this binding holds only for about one to a cell, and doesn't show that they would fill the sites. No hybrid checked that transfer of charge, which semilocal functionals tend to overstate."]}}}}